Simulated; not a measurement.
{"formula": "V8N", "space_group": "P4_2/mnm", "property": "dilute substitutional solute", "of": {"solute": "Si"}, "method": {"name": "r²SCAN supercell, relaxed in a fixed cell and corrected for its strain", "program": "dft", "known_error": "In pure non-magnetic metals, plain r²SCAN missed 22 measured heats of solution by 0.13 eV on average and up to 0.5, 32 changes of volume by 0.6 Å³ and up to 3.8, with transition metals' the worst, and 18 bindings with a vacancy by 0.07 eV and up to 0.2, and all three heats at saturation were 0.3 to 0.7 eV too high; no compound was checked."}, "notes": ["One atom of Si took the place of one of V or N in a supercell of 72 atoms that repeats every 10.5 Å, and the atoms were relaxed in the fixed cell. Each of four unlike sites was calculated.", "An element's sites are numbered in the order in which the structure lists them."], "caution": "Some of these results are doubtful; see the notes after them.", "values": {"replaces": "V", "site": ["V", "8i", 0.1149, 0.6268, 0], "heat_of_solution_from_its_element_eV": -1.39, "chemical_potential_of_the_replaced_atom_for_that_heat_from_its_element_eV": -0.03, "heat_of_solution_at_saturation_eV": 0.57, "change_of_volume_Å3_per_solute_atom": -1.5}, "structure": {"cell": {"a": 8.678, "c": 2.959}, "sites": [["V", "4f", 0.1569, 0.1569, 0], ["V", "4f", 0.3877, 0.3877, 0], ["V", "8i", 0.1149, 0.6268, 0], ["N", "2a", 0, 0, 0]], "relaxed_in": "r²SCAN", "starting_structure": "a calculated one from the Materials Project"}, "ground_state": {"method": "r²SCAN", "program": "dft", "energy_above_hull_meV_per_atom": 0, "magnetic_order": "none"}, "notes_on_the_results": {"notes": ["Its heat of solution on V3 is −1.39 eV, counted from Si (space group Fd-3m), so dissolving it gives off heat. That is for the growth of the host that favours the solute most, with a chemical potential, counted from the element at 0 K, of −0.03 eV for V, in equilibrium with solid V₂N from the Materials Project. The heat would be −0.22 eV on V1, 1.39 eV on V2 and 1.78 eV on N, in the growth that favours each. So those differences needn't be site preferences. The Si prefers the site of V3 to that of N by 3.44 eV where the host is grown poorest in V, and the site of V3 to that of N by 3.14 eV where it is poorest in N. At saturation the heat on V3 is 0.57 eV, with chemical potentials, counted from the elements at 0 K, of −1.97 eV for Si and −0.03 eV for V, in equilibrium with solid V₂N from the Materials Project and solid V₁₃Si₃ from our own calculations. That heat depends on how stable solid V₁₃Si₃ really is, for which only a predicted structure was used. The higher the heat at saturation, the less dissolves.", "With the Si on V3, relaxing moves the nearest atoms: 11 V by between 0.07 Å inwards and 0.07 Å outwards. The Si ends 0.16 Å off the site, and as nearest neighbours has 12 V at 2.53 to 2.89 Å. By the cell's stress and the host's bulk modulus, each atom of Si would shrink the crystal by 1.5 Å³, or 12% of a mean atom's volume. This state has no moments, and no run started with one on the solute.", "On V1 the Si would change the volume by −1.7 Å³, and has 1 N at 1.90 Å. On V2 it would change the volume by +1.0 Å³, and has 2 N at 2.36 Å and 5 V at 2.54 to 2.57 Å. On N it would change the volume by +13.8 Å³, and has 6 V at 2.21 to 2.33 Å.", "No site between the atoms was calculated. Each cell was relaxed again after the Si had been pushed 0.3 Å off its place, so that no symmetry could hold it. That lowered the cell's energy by 0.02 eV for the lone Si on N, and the results above are for that form. A lower form may still have been missed. Zero-point motion and the entropy of vibrations are left out."]}, "run_times": {"this_property": ["Choice of a supercell: 2 s on 16 vCPUs (Intel Xeon).", "r²SCAN single point, 13 runs: from 13 s (18 atoms, 768 k-points) to 5.9 min (72 atoms, 192 k-points) on 16 vCPUs (AMD EPYC), summing to 32 min.", "r²SCAN relaxation in a fixed cell, 13 runs (72 atoms, 3×3×3 k-mesh): from 43 s (5 steps) to 2.9 min (7 steps) on 16 vCPUs (AMD EPYC), summing to 21 min.", "Together these used 14 vCPU-hours.", "Its runs, timed or not, include those on the perfect crystal, but not any shared ones behind its elements' energies and its competing phases."]}}